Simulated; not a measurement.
{"formula": "BaCaLaBiO6", "space_group": "P-1", "property": "relaxed structure and formation energy", "method": {"name": "r²SCAN", "program": "dft", "known_error": "On oxides and halides in our tests, it missed measured formation enthalpies by 0.07 eV per atom and volumes by 1% on average. Its competing phases and elements may have used any of our builds. Put on one zero, their energies agreed within 0.13 meV per atom in nine of ten, but about one magnetic run in fifty ended in another state."}, "notes": ["The values with spin–orbit coupling rest on a further run, with no atom moved. All the others leave it out. In our tests on four compounds of Pb, formation energies lay 0.12 eV per atom below measured enthalpies on average without the coupling, and 0.03 below with it.", "The hull is built from a list of measured and predicted phases of these elements, in the same method. Most of those were relaxed by a learned potential and then loosely by DFT, which in a few left the potential's cell as it was.", "Without spin–orbit coupling, which lowers free atoms of Tl, Pb, Bi and Po, the cohesive energy is too high.", "A label such as La1 counts that element's sites, in the structure's order.", "The relaxed crystal is itself among the listed phases, one from the Materials Project.", "The gap in r²SCAN is typically 20 to 30% too narrow, by our tests."], "values": {"formation_energy_eV_per_atom": -2.561, "energy_above_hull_meV_per_atom": 62, "cohesive_energy_eV_per_atom": 5.3, "band_gap_eV": 2.48, "gap_is_direct": false, "least_direct_gap_eV": 2.78, "density_g_per_cm3": 6.43, "volume_Å3_per_atom": 16.04, "magnetic_order": "none", "formation_energy_with_spin_orbit_eV_per_atom": -2.515, "band_gap_with_spin_orbit_eV": 2.49, "least_direct_gap_with_spin_orbit_eV": 2.82, "dimensions_of_bonding": 3, "is_polar": false, "nearest_neighbours_Å": {"Bi–O": 2.09, "La–O": 2.33, "Ca–O": 2.35, "Ba–O": 2.63}, "neighbours": {"Ba": "10 O (8 at 2.63 to 2.96 and 2 at 3.42 to 3.45 Å) [2 more O at 3.95 to 3.97 Å]", "Ca": "8 O (4 at 2.35 to 2.42 and 4 at 3.08 to 3.19 Å) [4 more O at 3.67 to 3.77 Å]", "La1 and La2": "6 O at 2.33 to 2.43 Å [LaO₆ octahedron, angles 84 to 96°]", "Bi1 and Bi2": "6 O at 2.09 to 2.14 Å [BiO₆ octahedron]", "O1": "1 Bi at 2.14 Å, 1 Ca at 2.35 Å, 1 La at 2.42 Å and 2 Ba at 2.89 and 3.42 Å", "O2 and O3": "1 Bi at 2.09 Å, 1 La at 2.33 to 2.35 Å, 2 Ba at 2.63 to 2.94 Å and 1 Ca at 3.08 to 3.14 Å", "O4 and O5": "1 Bi at 2.13 to 2.14 Å, 2 Ca (1 at 2.40 to 2.41 and 1 at 3.09 to 3.19 Å), 1 La at 2.43 Å and 1 Ba at 2.91 to 2.96 Å", "O6": "1 Bi at 2.12 Å, 1 La at 2.39 Å, 1 Ca at 2.42 Å and 1 Ba at 2.75 Å"}, "shortest_distances_of_other_pairs_Å": {"Ba–La": 3.56, "Ba–Bi": 3.57, "Ca–Bi": 3.57, "Ca–La": 3.59}, "lowest_mixture_of_other_formulas": [{"formula": "Ba3CaBi2O9", "space_group": "Immm", "share_of_atoms": 0.5, "formation_energy_eV_per_atom": -2.241, "structure_is_from": "the Materials Project"}, {"formula": "La3BiO7", "space_group": "Cmcm", "share_of_atoms": 0.367, "formation_energy_eV_per_atom": -2.929, "structure_is_from": "Alexandria"}, {"formula": "CaO", "space_group": "Fm-3m", "share_of_atoms": 0.133, "formation_energy_eV_per_atom": -3.219, "structure_is_from": "the Materials Project"}], "energy_above_that_mixture_meV_per_atom": 62}, "structure": {"cell": {"a": 6.027, "b": 6.125, "c": 8.689, "alpha": 90.04, "beta": 90.36, "gamma": 90.19}, "sites": [["Ba", "2i", 0.0078, 0.5381, 0.7506], ["Ca", "2i", 0.4973, 0.0349, 0.7518], ["La", "1a", 0, 0, 0], ["La", "1h", 0.5, 0.5, 0.5], ["Bi", "1b", 0, 0, 0.5], ["Bi", "1e", 0.5, 0.5, 0], ["O", "2i", 0.116, 0.0067, 0.2673], ["O", "2i", 0.1803, 0.2868, 0.537], ["O", "2i", 0.2084, 0.3183, 0.9747], ["O", "2i", 0.2884, 0.8224, 0.5674], ["O", "2i", 0.3302, 0.7935, 0.9354], ["O", "2i", 0.4331, 0.5757, 0.2336]], "relaxed_in": "r²SCAN", "before_relaxation": {"source": "a calculated one from the Materials Project", "space_group": "P-1", "cell": {"a": 6.085, "b": 6.222, "c": 8.744, "alpha": 90.49, "beta": 90.54, "gamma": 90.15}, "sites": [["Ba", "2i", 0.0075, 0.5423, 0.7506], ["Ca", "2i", 0.489, 0.047, 0.7528], ["La", "1a", 0, 0, 0], ["La", "1h", 0.5, 0.5, 0.5], ["Bi", "1b", 0, 0, 0.5], ["Bi", "1e", 0.5, 0.5, 0], ["O", "2i", 0.1263, 0.0163, 0.2665], ["O", "2i", 0.1902, 0.2821, 0.549], ["O", "2i", 0.2165, 0.3036, 0.9589], ["O", "2i", 0.2859, 0.816, 0.5691], ["O", "2i", 0.322, 0.7904, 0.9383], ["O", "2i", 0.4214, 0.5682, 0.2363]]}}, "notes_on_the_results": {"notes": ["DFT reaches this structure both by itself and after a learned potential has taken the relaxation's first steps. No distortion of lower symmetry was looked for, except any that an order of spins or orbitals brings, so the crystal may be unstable against one.", "Through its 10 O, Ba shares faces with 1 Ca, 2 La and 2 Bi, edges with 2 Ba, 2 Ca, 2 La and 2 Bi, and corners with 4 Ba and 5 Ca. Through its 8 O, Ca shares faces with 1 Ba, 1 La and 1 Bi, edges with 2 Ba, 2 Ca, 2 La and 2 Bi, and corners with 5 Ba, 1 La and 1 Bi. Through its 6 O, La1 shares faces with 2 Ba, edges with 2 Ba and 4 Ca, and corners with 6 Bi. Through its 6 O, La2 shares faces with 2 Ba and 2 Ca, edges with 2 Ba, and corners with 2 Ca and 6 Bi. Through its 6 O, Bi1 shares faces with 2 Ba, edges with 2 Ba and 4 Ca, and corners with 6 La. Through its 6 O, Bi2 shares faces with 2 Ba and 2 Ca, edges with 2 Ba, and corners with 2 Ca and 6 La.", "The formation energy is relative to bcc Ba, fcc Ca, double hcp La, rhombohedral Bi and O₂ molecules.", "Another structure of this formula, one from the Materials Project in space group P4_2/nnm, lies 45 meV per atom below the crystal. That structure has a formation energy of −2.606 eV per atom and 15.4 Å³ per atom, and is listed with 40 atoms in its primitive cell. On its own mesh of k-points, that structure's gap is 2.9 eV in r²SCAN.", "No moments survive from a start with parallel spins.", "The band gap is indirect, from the zone-boundary point k = (0, 0.5, −0.5) to the zone-boundary point k = (0.5, −0.5, 0). The least direct gap lies at Γ. Here k is in the reciprocal axes of the conventional cell."]}, "run_times": {"relaxation_and_ground_state": ["The learned potential PET-MAD, first guess at the structure, which DFT may not use (20 atoms): 14 s on 4 vCPUs (AMD EPYC).", "r²SCAN single point, 3 runs (20 atoms): from 10 s (36 k-points, spin-polarised) to 15 s (108 k-points) on 16 vCPUs (AMD EPYC), summing to 39 s.", "r²SCAN single point (20 atoms, 24 k-points): 17 s on 4 vCPUs (AMD EPYC).", "r²SCAN relaxation, 2 runs (20 atoms): 11 s (36 k-points, 5 steps) and 12 s (24 k-points, 6 steps) on 16 vCPUs (AMD EPYC).", "r²SCAN single point with band energies, 2 runs (20 atoms, 36 k-points): 15 s (bands at 74 k-points) and 21 s (bands at 133 k-points) on 16 vCPUs (AMD EPYC).", "r²SCAN+SOC single point with band energies (20 atoms, 24 k-points, bands at 12 k-points): 21 s on 16 vCPUs (AMD EPYC).", "Together these used 34 vCPU-minutes."]}}